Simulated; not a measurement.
{"formula": "Li3NiCoMnO6", "space_group": "C2", "property": "the electronic and static permittivities, Born charges and optical vibrations at Γ", "method": {"name": "the dielectric response, starting from the crystal as relaxed in r²SCAN+rVV10", "program": "our DFT code", "run_in": "r²SCAN+rVV10, with HSE06's ε∞", "as_run": ["Our DFT code calculated the vibrations at Γ and the Born charges in r²SCAN+rVV10, from the forces and the Berry phases with atoms moved, for the relaxed crystal, in its magnetic order. Perturbation theory here doesn't take that functional with spin, so the electronic permittivity is HSE06's, on the same structure. In our tests HSE06's electronic permittivity was 5% below the measured one in MnO, and 7 to 25% below PBEsol+U's in four oxides."], "by_quantity": ["birefringence: HSE06, on the structure from r²SCAN+rVV10, of the electrons alone, at long wavelengths; in size", "electronic permittivity: HSE06, on the structure from r²SCAN+rVV10", "refractive index: HSE06, on the structure from r²SCAN+rVV10, of the electrons alone, at long wavelengths"], "in_general": "Perturbation theory gives the electronic permittivity and, except in most magnets, the Born charges. Where it can't take the ground state's functional, another stands in. Harmonic vibrations give the ions' part. Against measurements, r²SCAN's electronic permittivity was typically 5% off (HSE06's 2%), at worst 31% high or 66% low, and the top frequency 3%. Across 120 crystals, r²SCAN's static permittivity was typically 4% off below 20, and 21% above. Our DFT code gives the electrons' response and force constants. A repeat uses VASP. Our own scripts take slopes where runs give only forces or Berry phases, impose symmetry and sum rules, find the modes, and apply Gonze and Lee's formulas.", "caveats": ["The real crystal has Ni, Co and Mn mixed on one site. This is an ordered model of it."]}, "notes": ["Our DFT code calculated the vibrations at Γ and the Born charges in r²SCAN+rVV10, from the forces and the Berry phases with atoms moved, for the relaxed crystal, in its magnetic order. Perturbation theory here doesn't take that functional with spin, so the electronic permittivity is HSE06's, on the same structure. In our tests HSE06's electronic permittivity was 5% below the measured one in MnO, and 7 to 25% below PBEsol+U's in four oxides."], "values": {"electronic_permittivity": "4.84 (in HSE06, on the structure from r²SCAN+rVV10)", "static_permittivity": 14.4, "refractive_index": "2.2 (in HSE06, on the structure from r²SCAN+rVV10)", "birefringence": "0.454 (in HSE06, on the structure from r²SCAN+rVV10)", "lowest_optical_vibration_at_Γ_in_cm⁻¹": "192 (in r²SCAN+rVV10)", "highest_vibration_at_Γ_without_the_longitudinal_shift_in_cm⁻¹": "614 (in r²SCAN+rVV10)", "highest_vibration_at_Γ_with_the_longitudinal_shift_in_cm⁻¹": 710}, "structure": {"cell": {"a": 4.938, "b": 8.521, "c": 4.977, "beta": 109.42}, "sites": [["Li", "2a", 0, 0, 0], ["Li", "2a", 0, 0.3307, 0], ["Li", "2a", 0, 0.6702, 0], ["Ni", "2b", 0, 0.1665, 0.5], ["Co", "2b", 0, 0.8328, 0.5], ["Mn", "2b", 0, 0.499, 0.5], ["O", "4c", 0.2237, 0.6647, 0.7271], ["O", "4c", 0.2474, 0.4908, 0.2766], ["O", "4c", 0.2507, 0.3428, 0.7258]], "relaxed_in": "r²SCAN+rVV10", "starting_structure": "a calculated one from the Materials Project"}, "notes_on_the_results": {"notes": ["Electronic permittivity ε∞, with the ions held: 5.43 along b, and from 3.58 to 5.50 in the plane of a and c, with a mean of 4.84. Well below the gap and above the vibrations, the mean gives a refractive index of 2.200, and the birefringence is 0.454.", "Born charges in e, as means over directions, with their range over an element's sites: Li +1.29 to +1.30, Ni +1.78, Co +2.08, Mn +4.04, O −1.99 to −1.95.", "Static permittivity, with the ions free and the cell held: 15.5 along b, and from 10.6 to 17.1 in the plane of a and c, with a mean of 14.4. Of the 9.56 that the ions add to the mean, 1.65 comes from the vibration at 226 cm⁻¹ (kinetic energy 88% Li), 1.18 from that at 247 cm⁻¹ (91% Li) and 0.79 from that at 453 cm⁻¹ (52% Li and 43% O). The lowest vibration that adds 0.1 or more is at 192 cm⁻¹ (63% Ni, 13% O and 11% Mn), and adds 0.45. The polar vibrations' mean frequency, weighted by what each adds and taken over inverse squares, is 308 cm⁻¹.", "Optical vibrations at Γ, without the longitudinal shift, run from 192 to 614 cm⁻¹, and number 33. The lowest one's kinetic energy is 63% Ni, 13% O and 11% Mn, and the highest one's 100% O. With the field that a long polar wave brings, the highest frequency in any direction is 710 cm⁻¹, and that vibration's kinetic energy is 64% O and 18% Mn.", "For comparison, the crystal was relaxed again and calculated wholly in PBEsol, with a U of 3.32 eV on Co, 3.9 eV on Mn and 6.2 eV on Ni, without dispersion forces. Its volume there is 1.7% larger. That gives a mean electronic permittivity of 5.74 and a static one of 16.0, with the lowest vibration at 188 cm⁻¹."]}, "run_times": {"this_calculation": ["Our DFT code, r²SCAN+rVV10 finite-difference Γ-point phonons with their ground state (24 atoms, 80 k-points, spin-polarised): 2.6 h on 16 vCPUs (AMD EPYC).", "Our DFT code, r²SCAN+rVV10 single point with Berry-phase polarisation, 37 runs (24 atoms, 144 k-points, spin-polarised): 98 s to 5.4 min each on 16 vCPUs, summing to 79 min.", "Our DFT code, HSE06 single point (24 atoms, 18 k-points, spin-polarised): 34 s on 16 vCPUs (AMD EPYC).", "Our DFT code, HSE06 DFPT permittivity and Born charges with their ground state (24 atoms, 18 k-points, spin-polarised): 20 min on 16 vCPUs (AMD EPYC).", "Our DFT code, PBEsol+U single point (24 atoms, 48 k-points, spin-polarised): 26 s on 4 vCPUs (AMD EPYC).", "Our DFT code, PBEsol+U single point (24 atoms, 224 k-points, spin-polarised): 24 s on 16 vCPUs (AMD EPYC).", "Our DFT code, PBEsol+U relaxation (24 atoms, 48 k-points, spin-polarised, 6 steps): 11 s on 16 vCPUs (AMD EPYC).", "Our DFT code, PBEsol+U single point with band energies, 3 runs (24 atoms, 224 k-points, spin-polarised): from 15 s (bands at 10 k-points) to 37 s (bands at 124 k-points) on 16 vCPUs (AMD EPYC), summing to 74 s.", "Our DFT code, PBEsol+U DFPT Γ-point phonons, permittivity and Born charges with their ground state (24 atoms, 80 k-points, 320-point k-mesh for the field's response in a reduced basis, spin-polarised): 46 min on 16 vCPUs (AMD EPYC).", "Together these used 82 vCPU-hours."]}}